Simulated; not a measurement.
{"formula": "NaGaSeS", "space_group": "Cc", "property": "band gap", "method": {"name": "HSE06, without phonons or spin–orbit coupling, but for the values that name the coupling", "program": "dft", "known_error": "In our tests on 150 semiconductors to which it gave 1 to 4 eV, HSE06 missed the measured gap by 0.3 eV on average, and was up to about 1 eV too narrow in ionic ones."}, "caution": "The crystal's structure or ground state is in some doubt; see the notes after the results.", "structure": {"cell": {"a": 8.824, "b": 9.559, "c": 6.17, "beta": 133.45}, "sites": [["Na", "4a", 0, 0.1319, 0], ["Ga", "4a", -0.0178, 0.3811, 0.4254], ["Se", "4a", 0.1208, 0.155, 0.6568], ["S", "4a", 0.0728, 0.4094, 0.161]], "relaxed_in": "r²SCAN+rVV10", "starting_structure": "a calculated one, made by putting other elements into a structure from the Materials Project or the Crystallography Open Database and relaxing it with the learned potential PET-OMat"}, "values": {"band_gap_eV": 3.28, "gap_type": "direct", "valence_top_at": "Γ", "conduction_bottom_at": "Γ", "least_direct_gap_eV": 3.28, "band_gap_with_spin_orbit_eV": 3.26}, "ground_state": {"method": "r²SCAN+rVV10", "program": "dft", "energy_above_hull_meV_per_atom": 5, "band_gap_eV": 2.78, "magnetic_order": "none"}, "notes_on_the_results": {"notes": ["The gap with spin–orbit coupling is HSE06's, less the 0.02 eV that the coupling takes from the gap in r²SCAN on this structure.", "The remaining notes are on the crystal's structure and ground state.", "The crystal's relaxation moved far from the starting structure."]}, "run_times": {"this_property": ["HSE06 single point with band energies (8 atoms, 48 k-points, bands at 1 k-point): 19 s on 16 vCPUs (Intel Xeon).", "r²SCAN single point, 2 runs (8 atoms): 9 s (48 k-points) and 24 s (192 k-points) on 4 vCPUs (Intel Xeon).", "r²SCAN single point with band energies, 2 runs (8 atoms, 48 k-points): 11 s (bands at 5 k-points) and 33 s (bands at 128 k-points) on 4 vCPUs (Intel Xeon).", "r²SCAN+SOC single point with band energies (8 atoms, 48 k-points, with a search for the band edges over many further k-points): 28 s on 16 vCPUs (Intel Xeon).", "Together these used 18 vCPU-minutes.", "Of these, the runs added for a study of the band edges with spin–orbit coupling (methods run: r²SCAN, r²SCAN+SOC) used 13 vCPU-minutes.", "A calculation may also rest on runs that weren't added for it."]}}